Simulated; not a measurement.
{"formula": "ZnMnWO6", "space_group": "P4_2nm", "property": "orbital make-up of the electronic states", "method": {"name": "r²SCAN+U (U = 1.7 eV on Mn and 3 eV on W), with Löwdin's projections of the states", "program": "our DFT code", "known_error": "In our tests on eleven compounds of Cr to Ni, VASP's U, which acts on other orbitals than our DFT code's, gave the d states 1 to 9 points more of the valence edge, in one made the lowest empty state another band's, and moved the d states' centre up by up to 0.4 eV and the anion's p down by up to 0.6 in the five where those were compared, while another choice of orbitals often changes a share by 10 to 60% of itself."}, "notes": ["Our DFT code projects the states on free atoms' orbitals, made orthogonal by Löwdin's method, and our own script averages over energy, so counts and shares are approximate.", "A shell's centre is the mean energy of the middle 80% of its filled states, over all its element's atoms, and its marks are the means around their 10% and 90% points. Its count includes its share of the bonds, so a formally empty shell has one too.", "What a shell has below the lowest energy that is counted, as in the 2s bands of N, O and F, is left out, so its count can be short.", "In our tests against measurement (in arXiv:1505.05245 and arXiv:2007.11150), r²SCAN put the d states of Zn and Cd 1.6 to 3.2 eV too high.", "Energies are from the valence-band top, and states are counted down to −12 eV, or −17 for Zn 3d. A shell may have gaps between its marks, so its centre is a mean and needn't be a level. Weight in a distant band can pull a mark far out, and the centre too.", "The U lowers the filled states of the shell that it acts on and raises the empty ones, so these figures depend on its size.", "The shares of the highest filled and the lowest empty state are means over any states that are degenerate with them. Those within 0.3 eV can differ, since a flatter band nearby can outweigh that state.", "The rest of the states lies in shells that aren't named, such as most elements' outer s, or in no orbital, as between the atoms. Most metals' empty p shells aren't projected on, so their neighbours' counts and shares take in part of that weight.", "These states are calculated without spin–orbit coupling, which would split W 5d.", "The remaining notes are on the crystal's structure and ground state.", "In our tests on oxides, the gap in r²SCAN with a U missed measured ones by 0.5 eV on average, and was about as often too wide as too narrow.", "r²SCAN+U can choose the wrong magnetic order, or give one to a crystal that really has none."], "structure": {"cell": {"a": 4.592, "c": 8.86}, "sites": [["Zn", "2a", 0, 0, 0], ["Mn", "2a", 0, 0, 0.3295], ["W", "2a", 0, 0, 0.6675], ["O", "4c", 0.1846, 0.1846, 0.4955], ["O", "4c", 0.2036, 0.2036, 0.1749], ["O", "4c", 0.2096, 0.2096, 0.8156]], "relaxed_in": "r²SCAN+U (U = 1.7 eV on Mn and 3 eV on W)", "starting_structure": "a calculated one from the Alexandria database"}, "values": {"filled_shells": {"Zn 3d": {"electrons_per_atom": 9.9, "centre_eV": -4.4, "lower_mark_eV": -5.7, "upper_mark_eV": -2.2}, "Mn 3d": {"electrons_per_atom": 4.7, "centre_eV": -4.23, "lower_mark_eV": -6.3, "upper_mark_eV": -1.5}, "W 5d": {"electrons_per_atom": 2.9, "centre_eV": -4.71, "lower_mark_eV": -6.5, "upper_mark_eV": -2.1}, "O 2p": {"electrons_per_atom": 5.0, "centre_eV": -3.11, "lower_mark_eV": -6.1, "upper_mark_eV": -0.7}}, "shares_within_0.3_eV_of_the_valence_band_top_percent": {"O 2p": 89, "Zn 3d": 6, "Mn 3d": 3, "the rest": 1}, "shares_within_0.3_eV_of_the_conduction_band_bottom_percent": {"Mn 3d": 43, "O 2p": 31, "W 5d": 19, "Zn 3d": 1, "the rest": 7}, "shares_of_the_highest_filled_state_percent": {"O 2p": 99}, "shares_of_the_lowest_empty_state_percent": {"Mn 3d": 44, "O 2p": 30, "W 5d": 20, "Zn 3d": 1, "the rest": 6}}, "ground_state": {"method": "r²SCAN+U", "program": "our DFT code", "energy_above_hull_meV_per_atom": 59, "magnetic_order": "antiferromagnetic"}, "run_times": {"this_property": ["Our DFT code, r²SCAN+U single point with density of states (36 atoms, 4×4×4 k-mesh, 9×9×9 k-mesh for the density of states, spin-polarised): 1.9 min on 16 vCPUs (AMD EPYC)."]}}